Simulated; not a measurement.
{"formula": "Zr5Sn3P", "space_group": "P6_3/mcm", "property": "vacancy", "of": {"defect": "P vacancy", "charge": 0}, "method": {"name": "r²SCAN supercell, relaxed in a fixed cell", "program": "dft", "known_error": "In 25 pure metals the vacancy's energy was 0.3 eV from the measured one on average and up to 1.1 eV off; no alloy or metallic compound was checked, and of magnetic compounds only two oxides, whose O vacancies were 0.3 and 0.9 eV too high."}, "notes": ["It is in a supercell of 54 atoms that repeats every 10.5 Å.", "In the compound the chemical potential of P is at most its element's, and wherever it is lower, the vacancy costs less by as much.", "The values leave out spin–orbit coupling."], "values": {"formation_energy_with_its_atom_put_in_its_element_eV": 2.34, "the_same_with_no_atom_moved_eV": 2.6, "element_as": "black P (space group Cmce; measured enthalpies usually start from red P or else from white P, which lies higher)", "change_of_net_moment_muB": 0.0}, "structure": {"cell": {"a": 8.602, "c": 5.95}, "sites": [["Zr", "4d", "1/3", "2/3", 0], ["Zr", "6g", 0.25, 0, 0.25], ["Sn", "6g", 0.6004, 0, 0.25], ["P", "2b", 0, 0, 0]], "relaxed_in": "r²SCAN", "starting_structure": "a calculated one from the Materials Project"}, "ground_state": {"method": "r²SCAN", "program": "dft", "energy_above_hull_meV_per_atom": 0, "magnetic_order": "none"}, "notes_on_the_results": {"notes": ["Relaxing moves the nearest atoms: 6 Zr by 0.03 Å inwards; 2 P by 0.15 Å inwards.", "A learned potential (PET-OMat) gave DFT its first guess, and found no other low minimum by pushing the atoms around this vacancy."]}, "run_times": {"this_property": ["The learned potential PET-OMat, relaxations of a supercell with a vacancy (53 atoms, 1 defect position): 24 s on 16 vCPUs (Intel Xeon).", "r²SCAN relaxation in a fixed cell, 2 runs (3×3×3 k-mesh): 27 s (54 atoms, 4 steps) and 33 s (53 atoms, 5 steps) on 16 vCPUs (AMD EPYC).", "r²SCAN single point, 5 runs: from 15 s (53 atoms, 3×3×3 k-mesh) to 60 s (53 atoms, 128 k-points) on 16 vCPUs (AMD EPYC), summing to 2.7 min.", "r²SCAN single point (18 atoms, 81 k-points): 17 s on 4 vCPUs (AMD EPYC).", "Together these used 66 vCPU-minutes.", "Its runs, timed or not, include those on the perfect crystal, but not any shared ones behind its element's energy."]}}